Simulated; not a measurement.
{"formula": "SrCa3Zn2", "space_group": "P4mm", "property": "electric field gradients and quadrupole couplings", "method": {"name": "r²SCAN", "program": "dft", "known_error": "In our tests on 74 crystals, 83 quadrupole couplings of various elements lay typically 10% from the measured ones, and within 25% four times in five, though small ones can be far off."}, "caution": "Some of these results are doubtful; see the notes after them.", "values": {"sites": null}, "structure": {"cell": {"a": 3.774, "c": 13.443}, "sites": [["Sr", "1a", 0, 0, 0], ["Ca", "1a", 0, 0, 0.2724], ["Ca", "1b", 0.5, 0.5, 0.4947], ["Ca", "1b", 0.5, 0.5, 0.7551], ["Zn", "1a", 0, 0, 0.625], ["Zn", "1b", 0.5, 0.5, 0.1479]], "relaxed_in": "r²SCAN", "starting_structure": "a calculated one from the Open Quantum Materials Database"}, "ground_state": {"method": "r²SCAN", "program": "dft", "energy_above_hull_meV_per_atom": 19, "magnetic_order": "none"}, "notes_on_the_results": {"notes": ["The gradients are for atoms at rest. Vzz is the tensor's principal value of largest size, in 10²¹ V/m², and η its asymmetry. C_Q is the size of eQVzz/h, for ⁶⁷Zn, which has spin 5/2 and Q = +122 mb (Stone, IAEA, INDC(NDS)-0833, 2021). A site's number counts its element's sites in the structure's order. None is given as a value, since a gradient at Zn didn't settle.", "The gradient at Zn1 didn't settle, since its Vzz of about −0.26 changes by 0.09 on a coarser mesh of k-points.", "The gradient at Zn2 didn't settle, since its Vzz of about −0.17 changes by 0.05 on a coarser mesh of k-points.", "Vzz at other sites: Sr −1.72, Ca1 +0.83, Ca2 +0.27, Ca3 +0.57.", "At another element's site that isn't called unsure, a coarser mesh of k-points may change the gradient by up to a quarter, or by 0.04 × 10²¹ V/m² where it is small."]}, "run_times": {"this_property": ["r²SCAN single point with electric field gradients (6 atoms, 2,048 k-points): 14 s on 16 vCPUs (AMD EPYC).", "r²SCAN single point with electric field gradients (6 atoms, 972 k-points): 33 s on 4 vCPUs (AMD EPYC).", "Together these used 5.9 vCPU-minutes."]}}